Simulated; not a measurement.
{"formula": "Sr3Ca5Mn8O21", "space_group": "P1", "property": "relaxed structure and formation energy", "method": {"name": "r²SCAN+U (U = 1.7 eV on Mn)", "program": "dft", "known_error": "On oxides and halides with a U in our tests, it missed measured formation enthalpies by 0.03 eV per atom and volumes by 1% on average. Its competing phases and elements may have used any of our builds. Put on one zero, their energies agreed within 0.13 meV per atom in nine of ten, but about one magnetic run in fifty ended in another state."}, "notes": ["DFT took every step of the relaxation. No distortion of lower symmetry was looked for, except any that an order of spins or orbitals brings, so the crystal may be unstable against one.", "The hull is built from a list of measured and predicted phases of these elements, in the same method. Most of those were relaxed by a learned potential and then loosely by DFT, which in a few left the potential's cell as it was.", "The energies of the metals with a U, and of O₂, F₂ and Cl₂, each have a shift that is fitted to measured formation enthalpies.", "The states at the Fermi level are averaged over about 0.1 eV.", "A label such as Sr1 counts that element's sites, in the structure's order.", "The formation energy is relative to fcc Sr (ferromagnetic in r²SCAN, unlike the real metal; the moments lower that metal by about 8 meV per Sr atom), fcc Ca, Mn's fitted energy and O₂'s fitted energy.", "r²SCAN+U can choose the wrong magnetic order, or give one to a crystal that really has none."], "caution": "Some of these results are doubtful; see the notes after them.", "structure": {"cell": {"a": 7.583, "b": 7.567, "c": 7.777, "alpha": 89.74, "beta": 87.43, "gamma": 90.68}, "sites": [["Sr", "1a", 0, 0, 0], ["Sr", "1a", 0.0157, 0.0058, 0.5099], ["Sr", "1a", 0.5213, 0.9898, 0.5066], ["Ca", "1a", 0.0156, 0.5218, 0.0108], ["Ca", "1a", 0.0124, 0.5066, 0.506], ["Ca", "1a", 0.5186, -0.0349, 0.0179], ["Ca", "1a", 0.5279, 0.4971, -0.0019], ["Ca", "1a", 0.5347, 0.5085, 0.4883], ["Mn", "1a", 0.2586, 0.7442, 0.764], ["Mn", "1a", 0.2683, 0.2577, 0.2692], ["Mn", "1a", 0.2753, 0.7433, 0.2578], ["Mn", "1a", 0.2899, 0.251, 0.7512], ["Mn", "1a", 0.7456, 0.2515, 0.7624], ["Mn", "1a", 0.759, 0.7476, 0.2519], ["Mn", "1a", 0.7637, 0.7463, 0.7544], ["Mn", "1a", 0.7761, 0.2574, 0.2501], ["O", "1a", 0.0109, 0.7051, 0.7459], ["O", "1a", 0.0242, 0.2098, 0.2451], ["O", "1a", 0.2276, 0.2893, 0.5277], ["O", "1a", 0.2722, 0.4857, 0.8214], ["O", "1a", 0.2145, 0.5037, 0.2339], ["O", "1a", 0.231, 0.7741, 0.0221], ["O", "1a", 0.268, 0.722, 0.5039], ["O", "1a", 0.2251, 0.0089, 0.7466], ["O", "1a", 0.2988, 0.0008, 0.2699], ["O", "1a", 0.4939, 0.217, 0.865], ["O", "1a", 0.5086, 0.7757, 0.7745], ["O", "1a", 0.5162, 0.7042, 0.2422], ["O", "1a", 0.5206, 0.3027, 0.2537], ["O", "1a", 0.7917, 0.0012, 0.7682], ["O", "1a", 0.7397, -0.0002, 0.2307], ["O", "1a", 0.7581, 0.2406, 0.5117], ["O", "1a", 0.7707, 0.7643, 0.4964], ["O", "1a", 0.7797, 0.7297, 0.0077], ["O", "1a", 0.7172, 0.4995, 0.7312], ["O", "1a", 0.8173, 0.2871, -0.0082], ["O", "1a", 0.8246, 0.5092, 0.2749]], "relaxed_in": "r²SCAN+U (U = 1.7 eV on Mn)", "before_relaxation": {"source": "a calculated one from the Materials Project", "space_group": "P1", "cell": {"a": 7.745, "b": 7.77, "c": 7.848, "alpha": 89.65, "beta": 87.87, "gamma": 89.97}, "sites": [["Sr", "1a", 0, 0, 0], ["Sr", "1a", 0.0174, 0.0099, 0.5124], ["Sr", "1a", 0.5223, 0.9925, 0.5068], ["Ca", "1a", 0.0051, 0.518, 0.0205], ["Ca", "1a", 0.0274, 0.5207, 0.5259], ["Ca", "1a", 0.5168, 0.0077, 0.0116], ["Ca", "1a", 0.5279, 0.5163, 0.0169], ["Ca", "1a", 0.5726, 0.5157, 0.5024], ["Mn", "1a", 0.2573, 0.7491, 0.7684], ["Mn", "1a", 0.2678, 0.2639, 0.2741], ["Mn", "1a", 0.2787, 0.7491, 0.2601], ["Mn", "1a", 0.2862, 0.2653, 0.7493], ["Mn", "1a", 0.7464, 0.2608, 0.7667], ["Mn", "1a", 0.7593, 0.7541, 0.2583], ["Mn", "1a", 0.765, 0.7535, 0.7617], ["Mn", "1a", 0.7779, 0.2612, 0.2552], ["O", "1a", 0.0107, 0.7772, 0.7523], ["O", "1a", 0.0279, 0.2183, 0.2342], ["O", "1a", 0.2063, 0.2734, 0.5277], ["O", "1a", 0.2102, 0.4909, 0.7977], ["O", "1a", 0.2178, 0.5091, 0.2379], ["O", "1a", 0.2338, 0.768, 0.0232], ["O", "1a", 0.2451, 0.7452, 0.5044], ["O", "1a", 0.2646, 0.0204, 0.7741], ["O", "1a", 0.3014, 0.0071, 0.26], ["O", "1a", 0.4953, 0.272, 0.858], ["O", "1a", 0.5092, 0.7251, 0.7642], ["O", "1a", 0.5177, 0.7086, 0.2651], ["O", "1a", 0.5199, 0.3013, 0.2527], ["O", "1a", 0.7457, 0.0078, 0.7843], ["O", "1a", 0.7487, 0.0023, 0.2354], ["O", "1a", 0.7508, 0.2416, 0.5158], ["O", "1a", 0.7726, 0.774, 0.504], ["O", "1a", 0.7776, 0.7289, 0.0148], ["O", "1a", 0.7865, 0.5049, 0.7292], ["O", "1a", 0.8113, 0.2861, 0.0016], ["O", "1a", 0.8228, 0.5138, 0.2884]]}}, "values": {"formation_energy_eV_per_atom": -2.527, "energy_above_hull_meV_per_atom": 95, "band_gap_eV": 0.0, "states_at_fermi_level_per_eV_per_atom": 0.1, "unenhanced_sommerfeld_coefficient_mJ_per_K2_per_mol_of_atoms": 0.23, "density_g_per_cm3": 4.61, "volume_Å3_per_atom": 12.05, "magnetic_order": "ferromagnetic", "kind_of_order_is_decided_in_this_method": false, "net_moment_μB_per_formula_unit": 30.0, "dimensions_of_bonding": 3, "is_polar": true, "nearest_neighbours_Å": {"Mn–O": 1.84, "Ca–O": 2.26, "Sr–O": 2.45}, "neighbours": {"Sr1": "9 O (7 at 2.45 to 2.62 and 2 at 2.99 to 3.16 Å)", "Sr2": "10 O at 2.48 to 3.08 Å", "Sr3": "12 O at 2.55 to 3.28 Å [distorted SrO₁₂ cuboctahedron]", "Ca1": "7 O at 2.32 to 2.50 Å [1 more O at 2.98 Å]", "Ca2 and Ca3": "8 O at 2.26 to 2.78 Å [more O from 3.03 Å]", "Ca4": "9 O at 2.38 to 2.94 Å [2 more O at 3.09 to 3.18 Å]", "Ca5": "11 O at 2.39 to 3.20 Å and 7 Mn at 3.03 to 3.35 Å [1 more O at 3.66 Å]", "Mn1 and Mn8": "6 O at 1.91 to 2.04 Å [MnO₆ octahedron, angles 84 to 98°]", "Mn2 and Mn5": "5 O at 1.90 to 2.05 Å [distorted MnO₅ square pyramid]", "Mn3 and Mn6": "5 O at 1.85 to 1.96 Å [MnO₅ square pyramid]", "Mn4": "4 O (2 at 1.84, 1 at 1.87 and 1 at 1.89 Å) [MnO₄, with angles of 93 to 156°]", "Mn7": "6 O at 1.90 to 2.01 Å [MnO₆ octahedron, angles 85 to 94°]", "O1 and O7": "2 Mn at 1.90 to 2.03 Å (161 to 170° apart), 2 Ca at 2.40 to 2.60 Å and 2 Sr at 2.78 to 2.99 Å", "O2": "2 Mn at 1.90 and 1.92 Å (157° apart) and 2 Sr at 2.50 and 2.57 Å", "O3": "2 Mn at 1.84 and 2.04 Å (151° apart), 2 Ca at 2.34 and 2.85 Å and 2 Sr at 2.67 and 3.20 Å", "O4": "2 Mn at 1.87 and 2.01 Å (150° apart) and 4 Ca (2 at 2.41 to 2.43 and 2 at 3.20 to 3.22 Å)", "O5 and O19": "2 Mn at 1.88 to 1.93 Å (149 to 158° apart) and 3 Ca (2 at 2.35 to 2.56 and 1 at 2.78 to 2.94 Å)", "O6": "2 Mn at 1.89 and 2.02 Å (159° apart), 1 Sr at 2.47 Å and 2 Ca at 2.50 and 2.60 Å", "O8": "2 Mn at 1.89 and 2.03 Å (157° apart) and 3 Sr (1 at 2.48, 1 at 2.55 and 1 at 2.86 Å)", "O9 and O14": "2 Mn at 1.93 to 1.96 Å (163 to 168° apart), 1 Ca at 2.53 to 2.78 Å and 3 Sr (2 at 2.45 to 2.78 and 1 at 2.95 to 3.16 Å)", "O10": "2 Mn at 1.84 and 2.05 Å (126° apart) and 2 Ca at 2.26 and 2.38 Å", "O11": "2 Mn at 1.91 and 1.95 Å (165° apart), 3 Ca (1 at 2.38, 1 at 2.74 and 1 at 3.02 Å) and 1 Sr at 2.63 Å", "O12": "2 Mn at 1.85 and 1.87 Å (160° apart), 3 Ca (1 at 2.42, 1 at 2.47 and 1 at 2.63 Å) and 1 Sr at 2.99 Å", "O13": "2 Mn at 1.94 and 1.97 Å (160° apart), 2 Ca at 2.41 and 2.47 Å and 1 Sr at 3.07 Å", "O15": "2 Mn at 1.92 and 1.97 Å (164° apart), 1 Ca at 2.42 Å and 3 Sr (1 at 2.61, 1 at 2.65 and 1 at 3.08 Å)", "O16 and O17": "2 Mn at 1.91 to 2.04 Å (171 to 174° apart), 2 Sr at 2.56 to 2.66 Å and 2 Ca at 2.62 to 2.77 Å", "O18": "2 Mn at 1.90 and 1.98 Å (169° apart), 3 Ca (1 at 2.40, 1 at 2.59 and 1 at 2.68 Å) and 1 Sr at 2.62 Å", "O20": "2 Mn at 1.91 and 2.03 Å (151° apart), 2 Ca at 2.32 and 2.72 Å and 1 Sr at 2.59 Å", "O21": "2 Mn at 1.89 and 1.95 Å (151° apart) and 3 Ca (1 at 2.34, 1 at 2.46 and 1 at 2.69 Å)"}, "shortest_distances_of_other_pairs_Å": {"Sr–Mn": 3.21, "Mn–Mn": 3.46, "Ca–Ca": 3.55, "Sr–Ca": 3.62, "Sr–Sr": 3.75}, "lowest_mixture_of_other_formulas": [{"formula": "CaMn2O4", "space_group": "Pbcm", "share_of_atoms": 0.568, "formation_energy_eV_per_atom": -2.469}, {"formula": "Sr7Mn4O15", "space_group": "P2_1/c", "share_of_atoms": 0.301, "formation_energy_eV_per_atom": -2.709, "structure_is_from": "the Materials Project"}, {"formula": "CaO", "space_group": "Fm-3m", "share_of_atoms": 0.077, "formation_energy_eV_per_atom": -3.293, "structure_is_from": "the Materials Project"}, {"formula": "Ca2MnO4", "space_group": "I4_1/acd", "share_of_atoms": 0.054, "formation_energy_eV_per_atom": -2.784, "structure_is_from": "the Materials Project"}], "energy_above_that_mixture_meV_per_atom": 95}, "notes_on_the_results": {"notes": ["The crystal's relaxation moved far from the starting structure.", "Through its 9 O, Sr1 shares faces with 2 Sr, 2 Ca and 3 Mn, edges with 1 Ca and 4 Mn, and corners with 4 Sr, 4 Ca and 1 Mn. Through its 10 O, Sr2 shares faces with 4 Sr, 1 Ca and 4 Mn, edges with 1 Ca and 4 Mn, and corners with 8 Ca. Through its 12 O, Sr3 shares faces with 2 Sr, 4 Ca and 8 Mn, and corners with 4 Sr and 8 Ca. Through its 7 to 11 O, each Ca shares faces with 0 to 3 Sr, 0 to 4 Ca and 1 to 6 Mn, edges with 0 to 1 Sr, 0 to 3 Ca and 2 to 6 Mn, and corners with 2 to 6 Sr, 3 to 6 Ca and 0 to 3 Mn. Through its 4 to 6 O, each Mn shares faces with 1 to 3 Sr and 0 to 4 Ca, edges with 0 to 2 Sr and 1 to 3 Ca, and corners with 0 to 1 Sr, 0 to 3 Ca and 4 to 6 Mn (Mn–O–Mn 126 to 174°).", "Started from a learned potential's guess instead, DFT ends with 1 of the 37 atoms over 0.15 Å from the places that are given, by up to 0.19 Å for O, and with other spins. That is 17 meV lower for all 37 atoms together.", "No other structure of this formula was found to lie lower.", "The magnetic order is undecided, since the lowest states are too close to rank with confidence.", "Occupations of the d shells' natural orbitals, out of 1 for each spin, with U = 1.7 eV on Mn: Mn1, majority 1.00, 0.99 × 2, 0.74, 0.59 and minority 0.23, 0.19, 0.10 × 2, 0.08; Mn2, majority 1.00 × 2, 0.99, 0.95, 0.52 and minority 0.24, 0.13, 0.10, 0.09, 0.08; Mn3, majority 1.00, 0.99 × 2, 0.78, 0.56 and minority 0.26, 0.19, 0.12, 0.11 × 2; Mn4, majority 0.99 × 2, 0.98, 0.96, 0.52 and minority 0.26, 0.15, 0.12, 0.11, 0.08. Other sites are left out.", "The electrons with a U may settle in several states, and this is the lowest that a search found in this cell.", "The crystal comes out as a metal with its U, which suits insulators: a U favours moments, and an order of charges or orbitals that would open a gap can be missed."]}, "run_times": {"relaxation_and_ground_state": ["The learned potential PET-OMat, first guess at the structure, which DFT may not use (37 atoms): 31 s on 4 vCPUs (AMD EPYC).", "r²SCAN+U single point, 145 runs (spin-polarised): from 13 s (37 atoms, 16 k-points, light settings) to 10 min (74 atoms, 100 k-points) on 16 vCPUs, summing to 4.0 h.", "r²SCAN+U search for the lowest filling of the orbitals, 4 runs (37 atoms, 8 k-points, spin-polarised, light settings): 37 s to 15 min each on 4 vCPUs, summing to 20 min.", "r²SCAN+U search for the lowest filling of the orbitals (37 atoms, 8 k-points, spin-polarised, light settings): 18 s on 16 vCPUs (AMD EPYC).", "r²SCAN+U relaxation, 15 runs (spin-polarised): from 74 s (37 atoms, 36 k-points, 9 steps) to 45 min (74 atoms, 50 k-points, 14 steps) on 16 vCPUs, summing to 2.0 h.", "r²SCAN+U single point with band energies, 2 runs (37 atoms, 200 k-points, spin-polarised): 3.6 min (bands at 16 k-points) and 6.8 min (bands at 294 k-points) on 16 vCPUs.", "Together these used 100 vCPU-hours."]}}